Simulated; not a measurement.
{"formula": "K4CePa3O12", "space_group": "Im-3m", "property": "Bader charges", "method": {"name": "r²SCAN, with Bader's analysis of the density", "program": "our DFT code", "known_error": "In our tests on over 100 crystals, our DFT code's and VASP's mean charges of an element differed by 0.01 e in the median, and by about 0.3 e at most, in perchlorates, where our DFT code's match a calculation with all the electrons."}, "notes": ["A Bader charge is not an oxidation state: in a salt it's usually smaller, and in an alloy it also counts how the atoms share the space.", "Our own script averages the atoms' charges, and gives any maximum of the density on a bond between two like atoms of a non-metal or metalloid to those atoms.", "Electrons between the atoms, as in an electride, count as an atom's unless the density has a maximum there.", "The values leave out spin–orbit coupling.", "The remaining notes are on the crystal's structure and ground state.", "Few compounds of Pa have been made, so a missing competing phase is likelier than usual.", "r²SCAN leaves the 4f electron of trivalent Ce at the Fermi level, which can make an insulator a metal. A partly filled 4f shell has several states in r²SCAN, and a calculation can end in one that is up to 0.1 eV per atom above the lowest."], "caution": "The crystal's structure or ground state is in some doubt; see the notes after the results.", "values": {"mean_charges_e": {"K": 0.86, "Ce": 2.38, "Pa": 2.95, "O": -1.22}, "mean_basin_volumes_Å3": {"K": 19.0, "Ce": 15.7, "Pa": 15.5, "O": 16.1}}, "structure": {"cell": {"a": 8.719}, "sites": [["K", "8c", 0.25, 0.25, 0.25], ["Ce", "2a", 0, 0, 0], ["Pa", "6b", 0, 0.5, 0.5], ["O", "12d", 0.25, 0, 0.5], ["O", "12e", 0.2565, 0, 0]], "relaxed_in": "r²SCAN", "starting_structure": "a calculated one from the Alexandria database"}, "ground_state": {"method": "r²SCAN", "program": "our DFT code", "energy_above_hull_meV_per_atom": 49, "magnetic_order": "none"}, "notes_on_the_results": {"notes": ["The remaining notes are on the crystal's structure and ground state.", "The ground state's Fermi level lies about 0.2 eV below a gap of about 2.2 eV, with 1 hole between them for every 20 atoms. A functional without exact exchange, or a high symmetry, can spread out a carrier that the real crystal traps.", "Spin–orbit coupling takes the ground state's density of states at the Fermi level from 0.41 to 0.21 per eV per atom."]}, "run_times": {"this_property": ["Our DFT code, r²SCAN single point with Bader charges (20 atoms, 7×7×7 k-mesh): 83 s on 4 vCPUs (Intel Xeon)."]}}